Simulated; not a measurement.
{"formula": "La4RhO7", "space_group": "C2/m", "property": "magnetic ground state among collinear orders", "method": {"name": "r²SCAN", "program": "dft", "known_error": "On oxides and halides that come out as metals without a U in our tests, it told rightly whether a magnet has a net moment or is an antiferromagnet in 25 of 44, and gave moments to 32 of 38 that have no magnetic order. Its competing phases and elements may have used one too. Put on one zero, their energies agreed within 0.13 meV per atom in nine of ten, but about one magnetic run in fifty ended in another state."}, "notes": ["The moments are spins alone, and a site's is that within a sphere whose radius is about 0.4 of its atom's shortest bond. That holds only a third to three quarters of a 4d or 5d ion's spin.", "A label such as O1 counts that element's sites, in the structure's order.", "Without a U, r²SCAN can turn an insulating oxide or halide with moments into a metal.", "r²SCAN can give a metal moments that are too large, or that the real one lacks, and can choose the wrong order."], "caution": "Some of these results are doubtful; see the notes after them.", "values": {"magnetic_order": "ferromagnetic", "kind_of_order_is_decided_in_this_method": false, "net_moment_μB_per_formula_unit": 1.0, "magnetisation_T": 0.063, "site_moments_μB": {"Rh": 0.6, "O1": 0.21}, "spin_polarisation_at_fermi_level_percent": -100, "whole_band_gap_of_the_insulating_spin_eV": 1.42, "list_of_orders": [{"order": "spins opposed in all of the Rh–Rh pairs at 7.07 Å and none at 7.17 Å", "energy_meV_per_magnetic_atom": -0.3}, {"order": "spins opposed in none of the Rh–Rh pairs at 7.07 Å and all at 7.17 Å", "energy_meV_per_magnetic_atom": -0.2}, {"order": "spins opposed in all of the Rh–Rh pairs at 7.07 Å and all at 7.17 Å", "energy_meV_per_magnetic_atom": -0.1}, {"order": "parallel spins", "energy_meV_per_magnetic_atom": 0}]}, "structure": {"cell": {"a": 13.571, "b": 3.972, "c": 9.44, "beta": 133.15}, "sites": [["La", "4i", 0.2504, 0, 0.841], ["La", "4i", 0.4162, 0, 0.6142], ["Rh", "2a", 0, 0, 0], ["O", "2b", 0, 0.5, 0], ["O", "4i", 0.0896, 0, 0.8932], ["O", "4i", 0.2047, 0, 0.5564], ["O", "4i", 0.3717, 0, 0.3081]], "relaxed_in": "r²SCAN", "starting_structure": "a calculated one from the Alexandria database"}, "ground_state": {"method": "r²SCAN", "program": "dft", "energy_above_hull_meV_per_atom": 31}, "notes_on_the_results": {"notes": ["By their coarse meshes of k-points, the list's energies can be several meV off.", "The polarisation is averaged over about 0.1 eV, and is negative since it favours the minority spin.", "The magnetic order is undecided, since the lowest states are too close to rank with confidence. One of them has opposed spins and no net moment, and the values are for another. The pairs that O bridges at over 140° are Rh–O–Rh at 3.97 Å (180°).", "This is the lowest state found from six collinear starts. The list's distances and energies, per Rh, are from rougher runs with fewer k-points, on the structure relaxed from parallel spins. With the full k-points, and relaxed only where that promised a gain, the best other state lies 0.2 meV per Rh higher. The list leaves out the state without moments, which lies at +66.", "It is a half-metal, with its gap in the majority spin.", "The ground state leaves out spin–orbit coupling, which is strong on Rh, and can change or remove the moments, and with them the order and any gap."]}}